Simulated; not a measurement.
{"formula": "Ni2CoAl", "space_group": "I4/mmm", "property": "orbital make-up of the electronic states", "method": {"name": "r²SCAN, with Löwdin's projections of the states", "program": "our DFT code", "known_error": "In our tests on 61 crystals, our DFT code and VASP agreed within 0.05 eV on a centre and 1 point on a share nine times in ten, but another choice of orbitals often changes a share by 10 to 60% of itself, and typically moves a centre by 0.1 eV, or by 0.3 for an early metal's d and 0.7 for a metal's p."}, "notes": ["Our DFT code projects the states on free atoms' orbitals, made orthogonal by Löwdin's method, and our own script averages over energy, so counts and shares are approximate.", "A shell's centre is the mean energy of the middle 80% of its filled states, over all its element's atoms, and its marks are the means around their 10% and 90% points. Its count includes its share of the bonds, so a formally empty shell has one too.", "Energies are from the Fermi level, and states are counted down to −12 eV, or −17 for Al 3p. A shell may have gaps between its marks, so its centre is a mean and needn't be a level. Weight in a distant band can pull a mark far out, and the centre too.", "Densities of states are of both spins, and are converged to about 5%, except beside narrow peaks and in dips. Those at the Fermi level are averaged over about 0.1 eV, so beside a steep edge they take in its tail.", "The rest of the states lies in shells that aren't named, such as most elements' outer s, or in no orbital, as between the atoms. Most metals' empty p shells aren't projected on, so their neighbours' counts and shares take in part of that weight.", "The remaining notes are on the crystal's structure and ground state.", "r²SCAN puts the magnetic metals Cr, Fe and Co too low in energy beside many of their compounds, so one that has been made can seem unstable, most of all where that element is among its competing phases.", "r²SCAN can give a metal moments that are too large, or that the real one lacks, and can choose the wrong order."], "values": {"filled_shells": {"Ni 3d": {"electrons_per_atom": 8.9, "centre_eV": -2.19, "lower_mark_eV": -4.0, "upper_mark_eV": -0.9}, "Co 3d": {"electrons_per_atom": 7.8, "centre_eV": -2.29, "lower_mark_eV": -4.3, "upper_mark_eV": -0.5}, "Al 3p": {"electrons_per_atom": 2.6, "centre_eV": -4.16, "lower_mark_eV": -7.2, "upper_mark_eV": -1.2}}, "states_at_the_fermi_level_per_eV_per_atom": 0.4, "mean_states_per_eV_per_atom_in_ranges_from_the_fermi_level": {"−1.5 to 0 eV": 1.48, "−0.3 to 0 eV": 0.57, "0 to 0.3 eV": 0.32, "0 to 1.5 eV": 0.59}, "shares_at_the_fermi_level_percent": {"Co 3d": 36, "Ni 3d": 35, "Al 3p": 13, "the rest": 16}, "states_at_the_fermi_level_per_eV_per_atom_of_its_element": {"Ni 3d": 0.28, "Co 3d": 0.57, "Al 3p": 0.21}}, "structure": {"cell": {"a": 3.589, "c": 6.927}, "sites": [["Ni", "4d", 0, 0.5, 0.25], ["Co", "2a", 0, 0, 0], ["Al", "2b", 0, 0, 0.5]], "relaxed_in": "r²SCAN", "starting_structure": "a calculated one from the Alexandria database"}, "ground_state": {"method": "r²SCAN", "program": "our DFT code", "energy_above_hull_meV_per_atom": 80, "magnetic_order": "ferromagnetic"}, "notes_on_the_results": {"notes": ["Within 1.5 eV of the Fermi level the density of states, per eV and atom and averaged over about 0.1 eV, is highest (3.09) at the lower end of that range. Within 1.5 eV of the Fermi level it is lowest (0.31) at +0.20 eV."]}, "run_times": {"this_property": ["Our DFT code, r²SCAN single point with density of states (4 atoms, 11×11×11 k-mesh, 21×21×21 k-mesh for the density of states, spin-polarised): 19 s on 16 vCPUs (Intel Xeon)."]}}